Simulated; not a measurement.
{"material": "LuZnSn2", "space_group": "P4/nmm (129)", "method": "Plane-wave PAW DFT in our DFT code, on a perfect, fully ordered crystal, which may really be disordered, or stable only at another pressure or temperature. The main method, r²SCAN, relaxed it at 0 K within its space group, and searched its primitive cell for a lower electronic or magnetic state. Its Fermi surface is in r²SCAN, PBEsol, LAK (the meta-GGA of Lebeda, Aschebrock and Kümmel), HSE06 and r²SCAN with spin–orbit coupling, all from that structure and any moments, with no further search. Spin–orbit coupling is left out unless it's named. The interpolated bands were cut into sheets at a row of energies, for a thermal mean at 295 K, and Chambers's formula was summed over the electrons' semiclassical orbits on them, without magnetic breakdown. Except in any section on phonons, the scattering isn't calculated. Every state is assumed to have either the same mean free path λ or the same relaxation time, whose size then cancels from the weak-field Hall coefficient. In r²SCAN, PBEsol, LAK and r²SCAN with spin–orbit coupling the sheets are the program's coarser ones, since the run with the usual ones failed. The Hall tensors for assumed scattering in r²SCAN, PBEsol, LAK and r²SCAN with spin–orbit coupling, at 295 K, and any bands' parts of them, come instead from further runs, in which our own code summed the weak-field limit of Chambers's formula over the sheets' triangles, with no orbits. Those sheets were cut at the usual accuracy, though in PBEsol, LAK and r²SCAN with spin–orbit coupling without the program's optional refinement.", "definitions": "The Hall tensor R is that of E = (R B) × J, and is negative for electrons. Its mean is a third of its trace. The Hall density is 1/|eR|, from that mean, and counts the carriers only for a single round pocket. ρλ is the resistivity times an equal path, and its mean is that of the mean conductivity. The Hall mobility is the size of the mean R over the mean resistivity, so in an anisotropic metal it mixes directions. It's left out where the anisotropy is extreme, or puts it above the mobility for every choice of axes. The ballistic conductance is per area of the named plane. x lies along a, y in the plane of a and b, and z at right angles to both.", "tests": "Our tests, as shares of a Hall tensor's largest component (or of 0.5e-10 m³/C, if that is more), for assumed scattering: in the main method, finer meshes and sheets moved about 4,000 metals' tensors at 0 K by a median 0.3%, about one in 100 by over 10%, and the worst by 56%. Our own sum over the triangles stands in for the orbits where the usual sheets failed, where ρλ differs over tenfold between directions, or where the tensors at 0 and 295 K lie very far apart. In PBEsol, VASP with BoltzTraP2 repeated 131 cells of up to 8 atoms within a median 2.5% for equal paths and 5% for equal times, though a tenth were over about 20% off, and the worst 73%. The finer settings moved the mean transverse magnetoresistance at 100 T nm by a median 0.3% of itself and up to 20%, where it's over 0.001%. HSE06's k-mesh is twice as coarse as the others', and neither it nor the phonons' meshes were tested.", "lab_check": "Our Hall coefficients missed their lab check, which was fixed beforehand for equal paths. In 15 nonmagnetic compounds at room temperature, two of them silicides and none an aluminide, the main method's differed from the measured ones by a median 59%, with one sign wrong, and 5 of 14 elements' signs were wrong too. For equal times the compounds' differed by 57%, with no sign wrong. With the phonons' own scattering they differed by 39%, with no sign wrong, in the 14 that gave a value. Most of the measurements are of films or were read off figures, and three doubtful ones were left out. Other studies of three of our worst misses, which we looked for only afterwards, differ from those used by up to tenfold and lie nearer to ours, so these figures may overstate our errors up to twofold.", "doubts": ["Some of these results are doubtful; see the notes after them."], "with_the_phonons'_scattering": "Its phonons weren't calculated, so its stability is unchecked too.", "Hall_coefficient_at_295_K_for_assumed_scattering_1e-10_m3_C": {"r²SCAN": {"equal_mean_free_paths": {"field along a": 3.01, "field along c": 2.04, "mean": 2.69}, "equal_relaxation_times": {"field along a": 0.415, "field along c": 0.702, "mean": 0.511}}, "PBEsol": {"equal_mean_free_paths": {"field along a": 2.8, "field along c": 1.71, "mean": 2.44}, "equal_relaxation_times": {"field along a": -0.056, "field along c": 0.288, "mean": 0.059}}, "LAK": {"equal_mean_free_paths": {"field along a": 3.18, "field along c": 1.99, "mean": 2.78}, "equal_relaxation_times": {"field along a": 0.906, "field along c": 0.977, "mean": 0.93}}, "HSE06": {"equal_mean_free_paths": {"field along a": 3.22, "field along c": 2.14, "mean": 2.86}, "equal_relaxation_times": {"field along a": 0.402, "field along c": 0.794, "mean": 0.533}}, "r²SCAN with spin–orbit coupling": {"equal_mean_free_paths": {"field along a": 3.38, "field along c": 1.87, "mean": 2.88}, "equal_relaxation_times": {"field along a": -0.114, "field along c": 0.297, "mean": 0.023}}}, "its_mean_for_equal_paths": {"sign": "All 5 methods with a value have it positive, though they share that assumption.", "range_across_methods_1e-10_m3_C": 0.44, "as_percent_of_their_mean_size": 16.0}, "from_that_mean": {"r²SCAN": {"sign": "as of holes", "Hall_density_1e22_per_cm3": 2.32, "Hall_density_per_atom": 0.516, "Hall_mobility_for_each_nm_of_path_cm2_V_s": 1.89}, "PBEsol": {"sign": "as of holes", "Hall_density_1e22_per_cm3": 2.56, "Hall_density_per_atom": 0.57, "Hall_mobility_for_each_nm_of_path_cm2_V_s": 1.76}, "LAK": {"sign": "as of holes", "Hall_density_1e22_per_cm3": 2.24, "Hall_density_per_atom": 0.499, "Hall_mobility_for_each_nm_of_path_cm2_V_s": 1.93}, "HSE06": {"sign": "as of holes", "Hall_density_1e22_per_cm3": 2.18, "Hall_density_per_atom": 0.485, "Hall_mobility_for_each_nm_of_path_cm2_V_s": 2.0}, "r²SCAN with spin–orbit coupling": {"sign": "as of holes", "Hall_density_1e22_per_cm3": 2.17, "Hall_density_per_atom": 0.482, "Hall_mobility_for_each_nm_of_path_cm2_V_s": 1.89}}, "by_band_in_r²SCAN_for_equal_paths": {"about": "The bands near the Fermi level, upwards in energy, but for those with next to no part. Two that a screw axis sticks together on a face of the zone count as one.", "bands": [{"percent_of_the_conductivity": 20.5, "part_of_the_mean_Hall_coefficient_1e-10_m3_C": 4.13}, {"percent_of_the_conductivity": 79.5, "part_of_the_mean_Hall_coefficient_1e-10_m3_C": -1.44}]}, "magnetoresistance": {"about": "The rise of the resistivity in a field, in % and to no finer than 0.001, for equal paths. It depends only on the field times the path. A mean is over fields and currents along x, y and z. These values have no lab check.", "transverse_mean": {"r²SCAN": {"100 T nm": 3.2, "1000 T nm": 70.0}, "PBEsol": {"100 T nm": 3.2, "1000 T nm": 74.0}, "LAK": {"100 T nm": 2.9, "1000 T nm": 70.0}, "HSE06": {"100 T nm": 3.2, "1000 T nm": 69.0}, "r²SCAN with spin–orbit coupling": {"100 T nm": 2.7, "1000 T nm": 66.0}}, "longitudinal_mean": {"r²SCAN": {"100 T nm": 2.0, "1000 T nm": 38.0}, "PBEsol": {"100 T nm": 1.9, "1000 T nm": 37.0}, "LAK": {"100 T nm": 1.8, "1000 T nm": 38.0}, "HSE06": {"100 T nm": 2.0, "1000 T nm": 38.0}, "r²SCAN with spin–orbit coupling": {"100 T nm": 1.6, "1000 T nm": 35.0}}, "in_r²SCAN_at_100_T_nm": {"field along x": {"current along x": 1.9, "current along y": 2.5, "current along z": 4.0}, "field along y": {"current along x": 2.5, "current along y": 1.9, "current along z": 4.0}, "field along z": {"current along x": 3.1, "current along y": 3.1, "current along z": 2.1}}}, "Fermi_surface": {"r²SCAN": {"rho_lambda_1e-16_ohm_m2": {"along a": 12.4, "along c": 20.1, "mean": 14.2}, "mean_speed_1e5_m_s": 8.95, "ballistic_conductance_1e15_S_m2": {"(001)": 0.413, "(100)": 0.595, "(110)": 0.551, "(101)": 0.572, "(111)": 0.541}}, "PBEsol": {"rho_lambda_1e-16_ohm_m2": {"along a": 12.1, "along c": 19.5, "mean": 13.9}, "mean_speed_1e5_m_s": 8.34, "ballistic_conductance_1e15_S_m2": {"(001)": 0.426, "(100)": 0.61, "(110)": 0.566, "(101)": 0.586, "(111)": 0.556}}, "LAK": {"rho_lambda_1e-16_ohm_m2": {"along a": 12.6, "along c": 20.2, "mean": 14.4}, "mean_speed_1e5_m_s": 8.99, "ballistic_conductance_1e15_S_m2": {"(001)": 0.408, "(100)": 0.585, "(110)": 0.538, "(101)": 0.562, "(111)": 0.531}}, "HSE06": {"rho_lambda_1e-16_ohm_m2": {"along a": 12.5, "along c": 20.3, "mean": 14.3}, "mean_speed_1e5_m_s": 9.91, "ballistic_conductance_1e15_S_m2": {"(001)": 0.408, "(100)": 0.591, "(110)": 0.546, "(101)": 0.568, "(111)": 0.537}}, "r²SCAN with spin–orbit coupling": {"rho_lambda_1e-16_ohm_m2": {"along a": 13.6, "along c": 20.3, "mean": 15.2}, "mean_speed_1e5_m_s": 8.64, "ballistic_conductance_1e15_S_m2": {"(001)": 0.399, "(100)": 0.545, "(110)": 0.51, "(101)": 0.527, "(111)": 0.503}}}, "at_0_K": {"Hall_coefficient_1e-10_m3_C": {"r²SCAN": {"equal_mean_free_paths": {"field along a": 2.57, "field along c": 2.19, "mean": 2.44}, "equal_relaxation_times": {"field along a": 0.417, "field along c": 0.743, "mean": 0.526}}}, "largest_change_of_a_component_with_finer_meshes_and_sheets_in_r²SCAN": {"equal_mean_free_paths": {"1e-10_m3_C": 0.012, "percent_of_the_largest_component": 0.5}, "equal_relaxation_times": {"1e-10_m3_C": 0.013, "percent_of_the_largest_component": 1.7}}}, "copper_calculated_likewise": {"Hall_coefficient_at_295_K_1e-10_m3_C": {"with_the_phonons'_scattering": {"r²SCAN": -0.399, "PBEsol": -0.389, "RPBE": -0.477}, "equal_mean_free_paths": {"r²SCAN": -0.357, "PBEsol": -0.358, "LAK": -0.35, "HSE06": -0.375}, "equal_relaxation_times": {"r²SCAN": -0.452, "PBEsol": -0.453, "LAK": -0.444, "HSE06": -0.472}}, "transverse_magnetoresistance_at_100_T_nm_percent": {"r²SCAN": 0.027, "PBEsol": 0.027, "LAK": 0.027, "HSE06": 0.028}}, "structure_in_r²SCAN": {"conventional_cell": {"lengths_A": [4.2849, 4.2849, 9.6962], "angles_deg": [90.0, 90.0, 90.0]}, "primitive_vectors_A": [[4.2849, 0.0, 0.0], [0.0, 4.2849, 0.0], [0.0, 0.0, 9.6962]], "fractional_sites": [["Lu", 0.5, 0.0, 0.2503], ["Lu", 0.0, 0.5, 0.7497], ["Zn", 0.0, 0.0, 0.0], ["Zn", 0.5, 0.5, 0.0], ["Sn", 0.0, 0.0, 0.5], ["Sn", 0.5, 0.5, 0.5], ["Sn", 0.5, 0.0, 0.8152], ["Sn", 0.0, 0.5, 0.1848]]}, "notes_on_the_results": {"doubts": ["In HSE06 the program warned of a possible lower state, with a gap or unpaired spins, though true metals can get that warning too. None was searched for."]}, "run_times": ["r²SCAN relaxation of the crystal, with a search for lower electronic states, in our DFT code (8 atoms): 63 s on 32 vCPUs (AMD EPYC).", "r²SCAN Fermi sheets at 295 K, with their orbits in a magnetic field, in our DFT code, in which at least one calculation stopped for want of memory: 79 s on 16 vCPUs (Intel Xeon).", "r²SCAN Fermi sheets at 295 K, with their orbits in a magnetic field, in our DFT code (8 atoms): 45 s on 16 vCPUs (Intel Xeon).", "r²SCAN Fermi sheets at 0 K, with their orbits in a magnetic field, in our DFT code, 2 runs (8 atoms): 60 to 109 s each on 16 vCPUs (Intel Xeon).", "PBEsol Fermi sheets at 295 K, with their orbits in a magnetic field, in our DFT code, in which at least one calculation stopped for want of memory: 69 s on 16 vCPUs (AMD EPYC).", "PBEsol Fermi sheets at 295 K, with their orbits in a magnetic field, in our DFT code (8 atoms): 41 s on 16 vCPUs (Intel Xeon).", "LAK Fermi sheets at 295 K, with their orbits in a magnetic field, in our DFT code, in which at least one calculation stopped for want of memory: 81 s on 16 vCPUs (Intel Xeon).", "LAK Fermi sheets at 295 K, with their orbits in a magnetic field, in our DFT code (8 atoms): 38 s on 16 vCPUs (Intel Xeon).", "HSE06 Fermi sheets at 295 K, with their orbits in a magnetic field, in our DFT code (8 atoms): 436 s on 16 vCPUs (Intel Xeon).", "r²SCAN with spin–orbit coupling Fermi sheets at 295 K, with their orbits in a magnetic field, in our DFT code, in which at least one calculation stopped for want of memory: 188 s on 16 vCPUs (Intel Xeon).", "r²SCAN with spin–orbit coupling Fermi sheets at 295 K, with their orbits in a magnetic field, in our DFT code (8 atoms): 61 s on 16 vCPUs (Intel Xeon).", "r²SCAN Fermi sheets at 295 K, for the sum over their triangles, in our DFT code (8 atoms): 241 s on 16 vCPUs (Intel Xeon).", "PBEsol Fermi sheets at 295 K, for the sum over their triangles, in our DFT code (8 atoms): 32 s on 16 vCPUs (Intel Xeon).", "LAK Fermi sheets at 295 K, for the sum over their triangles, in our DFT code (8 atoms): 64 s on 16 vCPUs (Intel Xeon).", "r²SCAN with spin–orbit coupling Fermi sheets at 295 K, for the sum over their triangles, in our DFT code (8 atoms): 133 s on 16 vCPUs (Intel Xeon)."]}